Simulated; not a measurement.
{"formula": "GdTaO4", "space_group": "I4_1/a", "property": "electric field gradients and quadrupole couplings", "method": {"name": "r²SCAN", "program": "dft", "known_error": "In our tests on 74 crystals, none a known magnet or with a U, 83 quadrupole couplings lay typically 10% from the measured ones, but small ones can be far off, and in four salts with nearly degenerate d orbitals Fe's Mössbauer splittings were mostly 1.6 to 3 times too large."}, "notes": ["The gradients are for atoms at rest. Vzz is the tensor's principal value of largest size. A coupling is the size of eQVzz/h, for the isotope's tabulated quadrupole moment Q (Stone, IAEA, INDC(NDS)-0833, 2021).", "Spin–orbit coupling is left out, which can move the gradients at and beside Gd and Ta. In our tests it moved some heavy elements' by next to nothing, and Bi's in Bi₂Se₃ by over half.", "The gradient at Gd is less sure than the known error says: in our tests on three metals, Gd's was 0.4 to 1.6 times the measured one.", "The gradients are those of the magnetic state, whose order, uneven filling of the orbitals or slight distortion can give a site a gradient or an asymmetry that the structure's symmetry forbids. Where it makes a site's atoms differ, the largest is given. An NQR line leaves out the hyperfine field of that order, which would split it.", "The remaining notes are on the crystal's structure and ground state.", "In a wide-gap oxide of Ti, V, Nb, Ta, Mo or W, the gap in r²SCAN is typically 0 to 15% below the measured edge of absorption, by our tests.", "r²SCAN can choose the wrong magnetic order, or give one to a crystal that really has none."], "structure": {"origin_choice": 2, "cell": {"a": 5.25, "c": 11.115}, "sites": [["Gd", "4a", 0, 0.25, 0.125], ["Ta", "4b", 0, 0.25, 0.625], ["O", "16f", 0.175, 0.0033, 0.7146]], "relaxed_in": "r²SCAN", "starting_structure": "a guess, made by putting other elements into another crystal's structure, and relaxing or resizing it with learned potentials"}, "values": {"sites": {"Gd": {"Vzz_1e21_V_per_m2": -4.28, "asymmetry": 0.0, "isotope": "155Gd", "quadrupole_coupling_size_MHz": 131, "highest_NQR_line_MHz": 65.7}, "Ta": {"Vzz_1e21_V_per_m2": 20.1, "asymmetry": 0.0, "isotope": "181Ta", "quadrupole_coupling_size_MHz": 1537, "highest_NQR_line_MHz": 329}, "O": {"Vzz_1e21_V_per_m2": 1.43, "asymmetry": 0.2, "Vzz_axis": "at 12° to its shortest bond (to Ta)", "isotope": "17O", "quadrupole_coupling_size_MHz": 0.885, "highest_NQR_line_MHz": 0.263}}}, "ground_state": {"method": "r²SCAN", "program": "dft", "energy_above_hull_meV_per_atom": 16, "magnetic_order": "antiferromagnetic"}, "notes_on_the_results": {"notes": ["By Löwdin's projections, O's p orbital along the axis of Vzz holds 1.60 electrons, and the two across it 1.67 each on average. These counts move charge from anions to cations, so they compare only between sites with like neighbours, and to about 0.03 electron. In our tests an imbalance of under 0.2 electron followed the gradient poorly.", "The remaining notes are on the crystal's structure and ground state.", "The crystal lies 16 meV per atom above another structure of this formula, one from the Materials Project in space group P2/c."]}, "run_times": {"this_property": ["r²SCAN single point with electric field gradients (12 atoms, 245 k-points, spin-polarised): 48 s on 4 vCPUs (AMD EPYC).", "r²SCAN single point (12 atoms, 245 k-points, spin-polarised): 55 s on 4 vCPUs (AMD EPYC).", "Together these used 6.9 vCPU-minutes."]}}